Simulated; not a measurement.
{"formula": "CsRbAu2ZrTe4", "space_group": "P2", "property": "band gap", "method": {"name": "HSE06, without phonons or spin–orbit coupling, but for the values that name the coupling", "program": "dft", "known_error": "In our tests on 150 semiconductors to which it gave 1 to 4 eV, HSE06 missed the measured gap by 0.3 eV on average, and was up to about 1 eV too narrow in ionic ones."}, "notes": ["The change that spin–orbit coupling makes to the gap is from HSE06 made self-consistent with it.", "Coordinates of k are in the reciprocal axes of the conventional cell."], "structure": {"cell": {"a": 6.398, "b": 6.394, "c": 8.132, "beta": 112.7}, "sites": [["Cs", "1a", 0, 0, 0], ["Rb", "1c", 0.5, 0.4917, 0], ["Au", "1b", 0, 0.7465, 0.5], ["Au", "1d", 0.5, 0.2453, 0.5], ["Zr", "1d", 0.5, 0.7432, 0.5], ["Te", "2e", 0.1444, 0.4953, 0.2856], ["Te", "2e", 0.3579, 0.9924, 0.7152]], "relaxed_in": "r²SCAN+rVV10", "starting_structure": "a calculated one from the Open Quantum Materials Database"}, "values": {"band_gap_eV": 1.82, "gap_type": "indirect", "valence_top_at": "zone-boundary point k = (0, 0.5, 0)", "conduction_bottom_at": "zone-boundary point k = (0, 0, 0.5)", "least_direct_gap_eV": 2.11, "least_direct_gap_at": "Γ", "band_gap_with_spin_orbit_eV": 1.82, "least_direct_gap_with_spin_orbit_eV": 2.05}, "ground_state": {"method": "r²SCAN+rVV10", "program": "dft", "energy_above_hull_meV_per_atom": 4, "band_gap_eV": 1.45, "band_gap_with_spin_orbit_eV": 1.46, "magnetic_order": "none"}, "run_times": {"this_property": ["HSE06 single point with band energies (9 atoms, 72 k-points, bands at 5 k-points): 35 s on 32 vCPUs (Intel Xeon).", "HSE06 single point with band energies (9 atoms, 18 k-points, bands at 1 k-point): 14 s on 16 vCPUs (AMD EPYC).", "HSE06+SOC single point with band energies (9 atoms, 18 k-points, bands at 1 k-point): 58 s on 16 vCPUs (AMD EPYC).", "Together these used 38 vCPU-minutes."]}}